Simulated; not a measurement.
{"formula": "BaLaCuS3", "space_group": "Pnma", "property": "electronic permittivity and Born charges", "method": {"name": "HSE06 perturbation theory, with the ions held, on the structure from r²SCAN", "program": "dft", "known_error": "In our tests of HSE06 on 19 crystals without moments, the electronic permittivity was typically 2% from the measured one, and at worst 35% too low."}, "notes": ["Those differ slightly, which adds to the error of any difference between the runs, and can by itself fail a check.", "The indices and the reflectance, at normal incidence, hold well below the gap and above the vibrations, and the polarisability is by Clausius and Mossotti's relation. A single permittivity is a mean over directions, and the single index and the reflectance follow from the mean electronic permittivity. The principal indices are listed lowest first, and the birefringence is their spread.", "Tensors have x along a and y in the plane of a and b, and a Born tensor is that of the atom at its site's listed position, with a row for each direction of the field. An element's sites are numbered in the structure's order.", "The structure's stability wasn't tested in HSE06.", "The remaining notes are on the crystal's structure and ground state.", "r²SCAN puts Cu's and Ag's filled d levels too high, so such a compound's gap is typically 0.6 to 1.1 eV too narrow, and can close."], "caution": "Some of these results are doubtful; see the notes after them.", "values": {"electronic_permittivity": 6.07, "refractive_index": 2.46, "principal_refractive_indices": [2.435, 2.475, 2.48], "birefringence": 0.045, "reflectance_below_the_gap": 0.179, "electronic_polarisability_Å3_per_formula_unit": 21.4, "electronic_permittivity_tensor": [[6.15, 0, 0], [0, 6.13, 0], [0, 0, 5.93]], "born_charges_e": [{"site": "Ba", "mean": 2.8, "tensor": [[2.42, 0, -0.22], [0, 2.74, 0], [-0.14, 0, 3.24]]}, {"site": "La", "mean": 4.14, "tensor": [[4.53, 0, 0.32], [0, 4.05, 0], [0.34, 0, 3.83]]}, {"site": "Cu", "mean": 0.58, "tensor": [[0.6, 0, -0.03], [0, 0.89, 0], [-0.08, 0, 0.26]]}, {"site": "S1", "mean": -2.59, "tensor": [[-2.4, 0, -0.06], [0, -2.63, 0], [-0.05, 0, -2.73]]}, {"site": "S2", "mean": -2.42, "tensor": [[-2.86, 0, -0.33], [0, -2.3, 0], [-0.37, 0, -2.09]]}, {"site": "S3", "mean": -2.52, "tensor": [[-2.29, 0, 0.18], [0, -2.75, 0], [0.25, 0, -2.51]]}]}, "structure": {"cell": {"a": 11.365, "b": 4.244, "c": 11.833}, "sites": [["Ba", "4c", 0.183, 0.25, 0.0086], ["La", "4c", 0.011, 0.25, 0.6814], ["Cu", "4c", 0.2533, 0.25, 0.2918], ["S", "4c", 0.1124, 0.25, 0.4402], ["S", "4c", 0.2747, 0.25, 0.7055], ["S", "4c", 0.4483, 0.25, 0.3497]], "relaxed_in": "r²SCAN", "starting_structure": "a calculated one from the Materials Project"}, "ground_state": {"method": "r²SCAN", "program": "dft", "energy_above_hull_meV_per_atom": 0, "magnetic_order": "none"}, "notes_on_the_results": {"notes": ["The field's k-mesh was a little too coarse. So HSE06's response is corrected by two thirds of the change that r²SCAN shows from that mesh to a converged one, since HSE06's electronic permittivity changed by about that share in our tests. Uncorrected, the mean electronic permittivity is 6.02.", "Where the gap without exact exchange is narrow or closed, as it is here, HSE06's electronic permittivity can be far off."]}, "run_times": {"this_property": ["HSE06 single point (24 atoms, 20 k-points): 40 s on 16 vCPUs (AMD EPYC).", "HSE06 DFPT permittivity and Born charges with their ground state (24 atoms, 20 k-points): 26 min on 32 vCPUs (Intel Xeon).", "r²SCAN DFPT permittivity and Born charges with their ground state (24 atoms, 20 k-points): 3.5 min on 16 vCPUs (AMD EPYC).", "r²SCAN DFPT permittivity and Born charges with their ground state (24 atoms, 40 k-points, further k-points of its own for the field's response): 94 s on 16 vCPUs (AMD EPYC).", "Together these used 15 vCPU-hours."]}}